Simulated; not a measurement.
{"formula": "Cu6Hg3As4S12", "space_group": "R3", "property": "Bader charges", "method": {"name": "r²SCAN, with Bader's analysis of the density", "program": "our DFT code", "known_error": "In our tests on over 100 crystals, our DFT code's and VASP's mean charges of an element differed by 0.01 e in the median, and by about 0.3 e at most, in perchlorates, where our DFT code's match a calculation with all the electrons."}, "notes": ["Sites are numbered by element in the order of the structure's list, and are given only where an element's atoms differ by 0.05 e or more.", "A Bader charge is not an oxidation state: in a salt it's usually smaller, and in an alloy it also counts how the atoms share the space.", "Our own script averages the atoms' charges, and gives any maximum of the density on a bond between two like atoms of a non-metal or metalloid to those atoms.", "The values leave out spin–orbit coupling.", "The remaining notes are on the crystal's structure and ground state.", "r²SCAN puts Cu's and Ag's filled d levels too high, so such a compound's gap is typically 0.6 to 1.1 eV too narrow, and can close."], "structure": {"cell": {"a": 13.78, "c": 9.332}, "sites": [["Cu", "9b", 0.0347, 0.5964, 0], ["Cu", "9b", 0.0515, 0.1551, 0.6728], ["Hg", "9b", 0.109, 0.3638, 0.9971], ["As", "3a", 0, 0, 0.3093], ["As", "9b", 0.1698, 0.1164, 0.9906], ["S", "9b", 0.0386, 0.6099, 0.754], ["S", "9b", 0.0588, 0.1665, 0.4266], ["S", "9b", 0.11, 0.3448, 0.7197], ["S", "9b", 0.1933, 0.1295, 0.7486]], "relaxed_in": "r²SCAN", "starting_structure": "a measured one from the Crystallography Open Database"}, "values": {"mean_charges_e": {"Cu": 0.55, "Hg": 0.56, "As": 0.76, "S": -0.67}, "charges_of_unlike_sites_e": {"S1": -0.68, "S2": -0.65, "S3": -0.62, "S4": -0.73}, "mean_basin_volumes_Å3": {"Cu": 13.7, "Hg": 23.8, "As": 20.7, "S": 22.9}}, "ground_state": {"method": "r²SCAN", "program": "our DFT code", "energy_above_hull_meV_per_atom": 29, "magnetic_order": "none"}, "run_times": {"this_property": ["Our DFT code, r²SCAN single point with Bader charges (25 atoms, 100 k-points): 28 s on 16 vCPUs (AMD EPYC)."]}}